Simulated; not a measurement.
{"series": "Exchange of H in PH3 with a co-reactant, in the gas", "what_changes": "the co-reactant", "about": "These values are gathered from the members' own records, and the series may have further members that aren't given here. A pair of members is compared in the methods that have both. The methods disagree on it if two put it in opposite orders, each by more than any stated margin, and it's otherwise too close to tell if one is within that margin. Signs are counted likewise. A percentage is null where the mean size is within the margin. Agreement between methods doesn't show that they're right.", "quantities": [{"quantity": "the reaction's enthalpy at 298 K, in kJ/mol", "methods_and_checks": ["Single points, in Gaussian bases, on PBE0-D3(BJ) structures, with shared vibrational and spin–orbit terms. CCSD(T) is in a triple-zeta basis, with MP2's correction to quadruple zeta. A member may never have been made. The check that follows covers only the members that are marked as within it. On 30 measured exchange enthalpies (nearly all the mean, per ligand, of replacing all of a centre's halides, methyls or hydrides with HF or water), ωB97M-V is off by a mean of 5 kJ/mol (11%), and passes the marks that were set beforehand."], "members": [{"member": "HF, which leaves F on the centre and gives H–H", "note": "It's within the check.", "ωB97M-V": 9.5, "PBE0-D3(BJ)": 20.4, "r²SCAN-D4": 10.5, "ωB97M(2)": 13.0, "CCSD(T)": 15.7}, {"member": "NH3, which leaves NH2 on the centre and gives H–H", "ωB97M-V": 38.4, "PBE0-D3(BJ)": 41.6, "r²SCAN-D4": 39.7, "ωB97M(2)": 40.0, "CCSD(T)": 41.0}, {"member": "H2O, which leaves OH on the centre and gives H–H", "ωB97M-V": 30.5, "PBE0-D3(BJ)": 37.0, "r²SCAN-D4": 30.0, "ωB97M(2)": 32.1, "CCSD(T)": 33.3}], "agreement": {"margin": 4.0, "all methods": {"on_each_member's_sign": {"agree": 3, "disagree": 0}, "on_each_pair's_order": {"agree": 3, "disagree": 0}}, "PBE0-D3(BJ) against ωB97M-V": {"on_each_member's_sign": {"agree": 3, "disagree": 0}, "on_each_pair's_order": {"agree": 3, "disagree": 0}, "mean_difference": 6.87, "mean_absolute_difference_as_percent_of_the_mean_size": 26.3, "mean_absolute_difference_in_changes_between_members_as_percent_of_their_mean_size": 26.6}, "r²SCAN-D4 against ωB97M-V": {"on_each_member's_sign": {"agree": 3, "disagree": 0}, "on_each_pair's_order": {"agree": 3, "disagree": 0}, "mean_difference": 0.6, "mean_absolute_difference_as_percent_of_the_mean_size": 3.6, "mean_absolute_difference_in_changes_between_members_as_percent_of_their_mean_size": 6.2}, "ωB97M(2) against ωB97M-V": {"on_each_member's_sign": {"agree": 3, "disagree": 0}, "on_each_pair's_order": {"agree": 3, "disagree": 0}, "mean_difference": 2.23, "mean_absolute_difference_as_percent_of_the_mean_size": 8.5, "mean_absolute_difference_in_changes_between_members_as_percent_of_their_mean_size": 6.6}, "CCSD(T) against ωB97M-V": {"on_each_member's_sign": {"agree": 3, "disagree": 0}, "on_each_pair's_order": {"agree": 3, "disagree": 0}, "mean_difference": 3.87, "mean_absolute_difference_as_percent_of_the_mean_size": 14.8, "mean_absolute_difference_in_changes_between_members_as_percent_of_their_mean_size": 12.5}}}, {"quantity": "the saddle point's enthalpy over the separate reactants at 298 K, in kJ/mol", "methods_and_checks": ["Single points, in Gaussian bases, on PBE0-D3(BJ) structures, with shared vibrational and spin–orbit terms. CCSD(T) is in a triple-zeta basis, with MP2's correction to quadruple zeta. A member may never have been made. The check that follows covers only the members that are marked as within it. A check on 9 measured activation energies (of β-hydride elimination from alkyls of B, Al and Ga, and of the decay of SiH4, Si2H6 and GeH4) missed its marks, as only 5 gave a saddle in PBE0. With ωB97M-V added for such saddles, 9 of the same cases give one, and ωB97M-V is off by a mean of 10 kJ/mol (6.3%), and most on Si2H6, whose saddle lies under its products. Its changes between like molecules are 83% off, and too few are clear for a verdict. Any complex of the two reactants isn't calculated here. Where a Lewis acid meets a base such as NH3 or H2O, the barrier from their complex can be higher by 100 kJ/mol or more."], "members": [{"member": "HF, which leaves F on the centre and gives H–H", "ωB97M-V": 254.8, "PBE0-D3(BJ)": 249.8, "r²SCAN-D4": 240.3, "ωB97M(2)": 263.9, "CCSD(T)": 273.6}, {"member": "NH3, which leaves NH2 on the centre and gives H–H", "ωB97M-V": 258.9, "PBE0-D3(BJ)": 241.7, "r²SCAN-D4": 243.7, "ωB97M(2)": 266.0, "CCSD(T)": 268.9}, {"member": "H2O, which leaves OH on the centre and gives H–H", "ωB97M-V": 271.4, "PBE0-D3(BJ)": 260.3, "r²SCAN-D4": 255.5, "ωB97M(2)": 280.0, "CCSD(T)": 284.8}], "agreement": {"margin": 4.0, "all methods": {"on_each_member's_sign": {"agree": 3, "disagree": 0}, "on_each_pair's_order": {"agree": 2, "disagree": 1}}, "PBE0-D3(BJ) against ωB97M-V": {"on_each_member's_sign": {"agree": 3, "disagree": 0}, "on_each_pair's_order": {"agree": 2, "disagree": 1}, "mean_difference": -11.1, "mean_absolute_difference_as_percent_of_the_mean_size": 4.2, "mean_absolute_difference_in_changes_between_members_as_percent_of_their_mean_size": 73.5}, "r²SCAN-D4 against ωB97M-V": {"on_each_member's_sign": {"agree": 3, "disagree": 0}, "on_each_pair's_order": {"agree": 2, "disagree": 0, "too_close_to_tell": 1}, "mean_difference": -15.2, "mean_absolute_difference_as_percent_of_the_mean_size": 5.8, "mean_absolute_difference_in_changes_between_members_as_percent_of_their_mean_size": 8.4}, "ωB97M(2) against ωB97M-V": {"on_each_member's_sign": {"agree": 3, "disagree": 0}, "on_each_pair's_order": {"agree": 2, "disagree": 0, "too_close_to_tell": 1}, "mean_difference": 8.27, "mean_absolute_difference_as_percent_of_the_mean_size": 3.2, "mean_absolute_difference_in_changes_between_members_as_percent_of_their_mean_size": 12.0}, "CCSD(T) against ωB97M-V": {"on_each_member's_sign": {"agree": 3, "disagree": 0}, "on_each_pair's_order": {"agree": 2, "disagree": 1}, "mean_difference": 14.1, "mean_absolute_difference_as_percent_of_the_mean_size": 5.4, "mean_absolute_difference_in_changes_between_members_as_percent_of_their_mean_size": 53.0}}}]}